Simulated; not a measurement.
{"formula": "C34H31NO2", "space_group": "P1", "property": "spin–orbit splittings at the band edges", "method": {"name": "r²SCAN with spin–orbit coupling", "program": "dft", "known_error": "In our tests on 11 semiconductors with no atom heavier than tellurium, r²SCAN's split-off energies were typically 5% under the measured ones (in Carrier and Wei, arXiv:cond-mat/0403409), while its gaps are usually too narrow, and its spin splittings have had only one test against measurement (Sakano et al., arXiv:1205.3005)."}, "notes": ["The bands, and so the gap, were made self-consistent with spin–orbit coupling, with no atom moved.", "Coordinates of k are in the reciprocal axes of the conventional cell.", "The remaining notes are on the crystal's structure and ground state.", "In a crystal of molecules, the gap in r²SCAN+rVV10 was typically 35 to 45% narrower than by G₀W₀ in our tests."], "values": {"r²SCAN_gap_without_the_coupling_eV": 4.12, "r²SCAN_gap_with_the_coupling_eV": 4.12, "valence_top_at": "near k = (0.38, 0, −0.46)", "conduction_bottom_at": "zone-boundary point k = (0.5, −0.5, 0.5)", "valence_spin_splitting_meV": 0, "conduction_spin_splitting_meV": 0, "conduction_spin_splitting_coefficient_α_eV_Å": "under 0.05"}, "structure": {"cell": {"a": 5.777, "b": 9.211, "c": 11.716, "alpha": 102.93, "beta": 92.52, "gamma": 99.7}, "sites": [["C", "1a", 0, 0, 0], ["C", "1a", -0.0093, 0.0761, 0.3758], ["C", "1a", -0.0019, 0.7512, 0.6486], ["C", "1a", 0.0433, 0.9813, 0.1127], ["C", "1a", 0.0937, 0.6499, 0.8142], ["C", "1a", 0.107, 0.37, 0.5181], ["C", "1a", 0.1618, 0.7355, 0.7333], ["C", "1a", 0.203, 0.1228, 0.4459], ["C", "1a", 0.2609, 0.2691, 0.5168], ["C", "1a", 0.3812, 0.1037, 0.7499], ["C", "1a", 0.3858, 0.424, 0.2727], ["C", "1a", 0.4442, 0.5777, 0.3254], ["C", "1a", 0.4605, 0.2446, 0.826], ["C", "1a", 0.5268, 0.3598, 0.1902], ["C", "1a", 0.5286, 0.0391, 0.6708], ["C", "1a", 0.588, 0.9084, 0.0067], ["C", "1a", 0.6314, 0.8894, 0.1203], ["C", "1a", 0.6485, 0.6613, 0.2966], ["C", "1a", 0.6876, 0.3227, 0.823], ["C", "1a", 0.6956, 0.5981, 0.7277], ["C", "1a", 0.7268, 0.4503, 0.1648], ["C", "1a", 0.7213, 0.8281, 0.3537], ["C", "1a", 0.7579, 0.1145, 0.6698], ["C", "1a", 0.7715, 0.963, 0.9461], ["C", "1a", 0.7637, 0.6814, 0.6459], ["C", "1a", 0.7742, 0.4827, 0.897], ["C", "1a", 0.8366, 0.255, 0.7458], ["C", "1a", 0.8375, 0.1787, 0.377], ["C", "1a", 0.8603, 0.9252, 0.1741], ["C", "1a", 0.8598, 0.5814, 0.8128], ["C", "1a", 0.8858, 0.3864, 0.0768], ["C", "1a", 0.895, 0.3245, 0.4477], ["C", "1a", 0.9231, 0.9151, 0.2999], ["C", "1a", 0.967, 0.4849, 0.9921], ["H", "1a", 0.043, 0.3711, 0.125], ["H", "1a", 0.0291, 0.6023, 0.0412], ["H", "1a", 0.0528, 0.8159, 0.5843], ["H", "1a", 0.0602, 0.7386, 0.2593], ["H", "1a", 0.1182, 0.4467, 0.9502], ["H", "1a", 0.1446, 0.0446, 0.9542], ["H", "1a", 0.1503, 0.4837, 0.5736], ["H", "1a", 0.2209, 0.0106, 0.1552], ["H", "1a", 0.2267, 0.6358, 0.8769], ["H", "1a", 0.2024, 0.0457, 0.7515], ["H", "1a", 0.2305, 0.3556, 0.2951], ["H", "1a", 0.3227, 0.0442, 0.4453], ["H", "1a", 0.345, 0.7884, 0.7366], ["H", "1a", 0.3334, 0.6325, 0.3873], ["H", "1a", 0.345, 0.2955, 0.8868], ["H", "1a", 0.427, 0.3027, 0.5709], ["H", "1a", 0.4091, 0.8799, 0.966], ["H", "1a", 0.4652, 0.931, 0.6094], ["H", "1a", 0.4835, 0.2411, 0.1448], ["H", "1a", 0.4846, 0.8475, 0.1661], ["H", "1a", 0.5133, 0.5438, 0.7259], ["H", "1a", 0.5656, 0.8814, 0.3553], ["H", "1a", 0.6296, 0.6351, 0.9981], ["H", "1a", 0.634, 0.6903, 0.5791], ["H", "1a", 0.6725, 0.1447, 0.3219], ["H", "1a", 0.737, 0.9776, 0.858], ["H", "1a", 0.782, 0.8404, 0.4459], ["H", "1a", 0.7993, 0.2732, 0.0284], ["H", "1a", 0.7742, 0.4029, 0.4477], ["H", "1a", 0.8751, 0.0666, 0.6082], ["H", "1a", 1.0134, 0.3148, 0.7416], ["O", "1a", 0.1236, 0.8434, 0.3026], ["O", "1a", 0.575, 0.5333, 0.9508], ["N", "1a", 0.7878, 0.5971, 0.2197]], "relaxed_in": "r²SCAN+rVV10", "starting_structure": "a measured one from the Crystallography Open Database"}, "ground_state": {"method": "r²SCAN+rVV10", "program": "dft", "energy_above_hull_meV_per_atom": 160, "magnetic_order": "none"}, "notes_on_the_results": {"notes": ["Without the coupling, neither edge is a threefold level that lies clear of the other bands, so no split-off energy is given.", "Spins at the valence edge: the band's two branches lie within 1 meV of each other. The edge lies 0.138 Å⁻¹ from the zone-boundary point k = (0.5, 0, −0.5), where time reversal makes them meet, and 2.2 meV higher than the band there. That is more than the splitting, so the edge has been moved by something else, and no linear coefficient describes it.", "Spins at the conduction edge: the band's two branches lie within 1 meV of each other. Near the zone-boundary point k = (0.5, −0.5, 0.5) they have no splitting that is linear in k, or one with a coefficient under 0.05 eV Å."]}, "run_times": {"this_property": ["r²SCAN single point, 2 runs (68 atoms): 10 s (20 k-points) and 26 s (72 k-points) on 16 vCPUs.", "r²SCAN single point with band energies, 3 runs (68 atoms, 20 k-points): from 13 s (bands at 15 k-points) to 33 s (bands at 81 k-points) on 16 vCPUs (AMD EPYC), summing to 77 s.", "r²SCAN+SOC single point with band energies (68 atoms, 20 k-points, with a search for the band edges over many further k-points): 2.1 min on 16 vCPUs (AMD EPYC).", "Together these used 63 vCPU-minutes."]}}